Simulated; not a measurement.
{"formula": "FeRh2Cu", "space_group": "Fm-3m", "property": "altermagnetism and spin splitting", "method": {"name": "r²SCAN", "program": "dft", "known_error": "Its classing of a given order agreed with a second analysis for all 137 antiferromagnets in our tests, so it is as sure as the calculated order and structure."}, "notes": ["The remaining notes are on the crystal's structure and ground state.", "r²SCAN puts the magnetic metals Cr, Fe and Co too low in energy beside many of their compounds, so one that has been made can seem unstable, most of all where that element is among its competing phases.", "r²SCAN can give a metal moments that are too large, or that the real one lacks, and can choose the wrong order."], "caution": "The crystal's structure or ground state is in some doubt; see the notes after the results.", "structure": {"cell": {"a": 5.921}, "sites": [["Fe", "4a", 0, 0, 0], ["Rh", "8c", 0.25, 0.25, 0.25], ["Cu", "4b", 0.5, 0.5, 0.5]], "relaxed_in": "r²SCAN", "starting_structure": "a calculated one from the Alexandria database"}, "values": {"is_altermagnet": false, "largest_spin_moment_within_a_sphere_μB": 3.36}, "ground_state": {"method": "r²SCAN", "program": "dft", "energy_above_hull_meV_per_atom": 53, "magnetic_order": "antiferromagnetic"}, "notes_on_the_results": {"notes": ["In the calculated order, spins are opposed in 1/4 of the Fe–Fe pairs at 4.19 Å and in half at 5.92 Å. The real crystal's pattern can be another.", "It isn't an altermagnet, since a translation takes one spin's atoms to the other's, which makes the two spins' bands the same at every k-point. None of the orders that were searched is one.", "The remaining notes are on the crystal's structure and ground state.", "In its magnetic order, a distortion shifts atoms by up to 0.03 Å, which is averaged out in the structure that is given.", "The ground state leaves out spin–orbit coupling, which is strong on Rh, and can change or remove the moments, and with them the order and any gap."]}}